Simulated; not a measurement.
{"reaction": "W(OiPr)6 → WH(OiPr)5 + Me2CO", "what": "β-Hydride elimination from OiPr in hexaisopropoxotungsten, in the gas", "ligands": {"OiPr": "isopropoxo"}, "about": "Each species is calculated as one uncharged molecule in vacuum, in its lowest form found, whatever its form in a real solid, liquid or vapour. Molecules are chosen to fill series, and some have never been made.", "series": ["β-Hydride elimination from X in WX6, in the gas"], "method": {"program": "The DFT code, in Gaussian basis sets, with all electrons and scalar relativity (X2C).", "structures": "Shapes, conformers and spins were searched with the learned potential OrbMol-v2. The lowest few of each spin were then relaxed in PBE0-D3(BJ), which also gave the harmonic vibrations. That used x2c-TZVPPall on C and H, and the energies' basis on other atoms.", "energies": "Single points on those structures, each with a search for lower electronic states, in x2c-TZVPPall (quadruple zeta from K on) with added diffuse functions, and with no counterpoise correction. Open shells are unrestricted, and so is a singlet where that lowers it. Each species has the spin that is lowest in ωB97M-V, which is the main method. ωB97M(2) is a double hybrid.", "thermal_terms": "An ideal gas at 1 bar, of rigid rotors with PBE0-D3(BJ)'s unscaled harmonic vibrations. The entropy of modes under about 100 cm⁻¹ is damped by Grimme's formula. Only one conformer counts, so entropies and free energies of floppy molecules are rough. All the methods share these terms, and the spin–orbit shift.", "charges_and_bond_orders": "Intrinsic charges and spin populations come from the DFT code's own form of intrinsic atomic orbitals, and bond orders are Wiberg–Mayer indices in similar orbitals.", "spin_orbit_coupling": "Its shift is that of self-consistent two-component PBE0, in a triple-zeta basis with spin–orbit core potentials on heavy atoms. A light degenerate radical has its first-order lowering instead, and a free F, Cl or Br atom has its hydride's shift plus that lowering (an atom's from the DFT code's built-in PBE atom)."}, "check_against_measurements": "This kind of step is unchecked, as the check had no such case. On 16 measured enthalpies of reductive elimination (of H2, CH4, SiH4 or a halogen, mostly from groups 13 and 14), ωB97M-V is off by a mean of 11 kJ/mol (3.7%), and passes the marks that were set beforehand.", "check_of_the_search": "Of 139 random reactions that were searched again, with 2.5 times the effort and other random starts, 0 of 263 species and 2 of 32 saddles came out over 4 kJ/mol lower. The largest fall in a barrier was 41 kJ/mol (13%). The reaction enthalpies moved by a mean of 0.1 kJ/mol (0.04%). That leaves out 1 whose repeat hadn't ended.", "products_less_reactants": {"enthalpy_at_298_K_kJ_per_mol": {"ωB97M-V": 160.7, "PBE0-D3(BJ)": 153.5, "r²SCAN-D4": 163.0, "ωB97M(2)": 162.7}, "agreement": "The 4 values agree on its sign. They span 10 kJ/mol, or 6% of ωB97M-V's.", "its_parts_kJ_per_mol": {"ωB97M-V electronic energy": 174.5, "spin–orbit shift": -0.3, "PBE0-D3(BJ) zero-point energy": -15.6, "heating to 298 K": 2.1}, "PBE0-D3(BJ)_entropy_at_298_K_J_per_mol_K": 219, "ωB97M-V_Gibbs_energy_at_1_bar_kJ_per_mol": {"298 K": 95, "500 K": 51, "700 K": 7}, "D3(BJ)_dispersion's_part_of_PBE0's_value_kJ_per_mol": 30.0}, "barrier": {"path": "One step, in the reactant's spin, in which a hydrogen moves from the ligand's β carbon to the centre, through a four-membered ring. No other mechanism was searched, and one may be faster.", "search": "It's the lowest found in 48 tries with the learned potential OrbMol-v2, refined in PBE0-D3(BJ). Only the potential's own saddle, which lies close by, was followed downhill to both sides.", "check_against_measurements": "This reaction counts as unchecked, as the check had too few cases like it. A check on 9 measured activation energies (of β-hydride elimination from alkyls of B, Al and Ga, and of the decay of SiH4, Si2H6 and GeH4) missed its marks, as only 5 gave a saddle in PBE0. With ωB97M-V added for such saddles, 9 of the same cases give one, and ωB97M-V is off by a mean of 10 kJ/mol (6.3%), and most on Si2H6, whose saddle lies under its products. Its changes between like molecules are 83% off, and too few are clear for a verdict.", "from_the_separate_reactants_to_the_saddle_without_tunnelling": {"enthalpy_at_298_K_kJ_per_mol": {"ωB97M-V": 215.3, "PBE0-D3(BJ)": 213.2, "r²SCAN-D4": 210.6, "ωB97M(2)": 216.4}, "agreement": "The 4 values agree on its sign. They span 6 kJ/mol, or 3% of ωB97M-V's.", "its_parts_kJ_per_mol": {"ωB97M-V electronic energy": 229.2, "spin–orbit shift": -0.8, "PBE0-D3(BJ) zero-point energy": -12.5, "heating to 298 K": -0.5}, "PBE0-D3(BJ)_entropy_at_298_K_J_per_mol_K": 7, "ωB97M-V_Gibbs_energy_at_1_bar_kJ_per_mol": {"298 K": 213, "500 K": 211, "700 K": 208}, "D3(BJ)_dispersion's_part_of_PBE0's_value_kJ_per_mol": -6.6}, "saddle_in_PBE0-D3(BJ)": {"imaginary_wavenumber_cm⁻¹": 240, "breaking": [{"bond": "C–H", "length_Å": 1.722, "order": 0.2}, {"bond": "W–O", "length_Å": 2.602, "order": 0.21}], "forming": [{"bond": "W–H", "length_Å": 1.754, "order": 0.57}], "moving_hydrogen's_intrinsic_charge_e": -0.16, "centre's_intrinsic_charge_e": 1.88, "atoms_Å": "W 0.000 0.000 0.000; C 0.208 -2.004 -3.217; C 0.917 -2.274 -1.902; C 1.157 -3.754 -1.680; O 0.152 -1.766 -0.846; H 0.025 -0.935 -3.338; H 0.803 -2.359 -4.062; H -0.756 -2.517 -3.232; H 1.891 -1.757 -1.924; H 1.763 -4.175 -2.485; H 1.671 -3.925 -0.734; H 0.204 -4.288 -1.653; C 3.470 0.964 -0.902; C 2.115 1.458 -1.329; C 1.892 1.549 -2.816; O 1.416 2.115 -0.541; H 3.489 0.824 0.173; H 4.194 1.740 -1.171; H 3.757 0.047 -1.416; H 1.295 -0.050 -1.181; H 2.284 0.680 -3.343; H 0.837 1.678 -3.036; H 2.433 2.434 -3.166; C -2.781 -2.542 1.832; C -2.159 -2.107 0.522; C -3.187 -1.834 -0.556; O -1.422 -0.930 0.776; H -3.464 -1.776 2.205; H -2.009 -2.710 2.584; H -3.340 -3.470 1.696; H -1.466 -2.873 0.165; H -3.756 -2.740 -0.775; H -3.883 -1.058 -0.230; H -2.697 -1.500 -1.471; C -0.064 1.681 3.572; C 0.257 2.163 2.171; C -0.132 3.611 1.949; O -0.431 1.356 1.249; H 0.215 0.633 3.681; H 0.482 2.267 4.315; H -1.134 1.776 3.770; H 1.331 2.051 1.987; H 0.401 4.260 2.647; H -1.205 3.744 2.107; H 0.116 3.912 0.932; C 1.459 -2.617 2.031; C 2.270 -1.500 1.404; C 3.418 -1.086 2.304; O 1.444 -0.378 1.178; H 0.639 -2.910 1.376; H 1.043 -2.284 2.984; H 2.089 -3.490 2.215; H 2.667 -1.842 0.439; H 3.029 -0.726 3.258; H 4.013 -0.290 1.857; H 4.076 -1.936 2.497; C -2.786 2.256 -0.833; C -1.588 2.029 -1.733; C -1.985 1.973 -3.194; O -0.955 0.813 -1.386; H -3.239 3.226 -1.052; H -3.535 1.479 -1.000; H -2.486 2.235 0.213; H -0.854 2.827 -1.571; H -1.122 1.802 -3.840; H -2.697 1.162 -3.357; H -2.455 2.911 -3.494"}}, "repeat_with_ωB97M-V's_structures": {"reaction": {"enthalpy_at_298_K_kJ_per_mol": {"ωB97M-V": 158.9, "PBE0-D3(BJ)": 155.0, "r²SCAN-D4": 162.3, "ωB97M(2)": 160.9}, "change_from_the_first_kJ_per_mol": {"ωB97M-V electronic energy": -1.2, "zero-point energy": -1.1}}}, "rates": {"method": "Transition-state theory for this one path, with no tunnelling or recrossing. It's capped where the step or its reverse would outrun the collisions of hard spheres 5 Å across. It's the forward rate alone, in the high-pressure limit, so a small molecule at a reactor's pressure can be far slower, and a surface far faster. The rates aren't checked against measurements, and an error of 10 kJ/mol changes one 8-fold at 300 °C. The methods share their entropies, whose error can be tenfold too, and isn't in the spread.", "200 °C": {"log10_of_the_rate_per_s": {"ωB97M-V": -10.3, "PBE0-D3(BJ)": -10.1, "r²SCAN-D4": -9.8, "ωB97M(2)": -10.4}, "spread_across_methods_in_powers_of_ten": 0.6, "in_ωB97M-V": {"set_by": "the saddle", "ΔH_kJ_per_mol": 215, "log10_of_the_prefactor_of_exp(−ΔH/RT)_per_s": 13.4}}, "300 °C": {"log10_of_the_rate_per_s": {"ωB97M-V": -6.0, "PBE0-D3(BJ)": -5.9, "r²SCAN-D4": -5.6, "ωB97M(2)": -6.1}, "spread_across_methods_in_powers_of_ten": 0.5, "in_ωB97M-V": {"set_by": "the saddle", "ΔH_kJ_per_mol": 215, "log10_of_the_prefactor_of_exp(−ΔH/RT)_per_s": 13.5}}, "400 °C": {"log10_of_the_rate_per_s": {"ωB97M-V": -3.0, "PBE0-D3(BJ)": -2.9, "r²SCAN-D4": -2.7, "ωB97M(2)": -3.1}, "spread_across_methods_in_powers_of_ten": 0.4, "in_ωB97M-V": {"set_by": "the saddle", "ΔH_kJ_per_mol": 214, "log10_of_the_prefactor_of_exp(−ΔH/RT)_per_s": 13.6}}}, "species": [{"species": "W(OiPr)6", "name": "hexaisopropoxotungsten", "formula": "C18H42O6W", "spin": "singlet", "starts_relaxed": {"by the learned potential": 88, "by DFT, until clearly higher": 2}, "in_PBE0-D3(BJ)": {"bonds_to_the_centre": [{"ligand": "OiPr", "count": 3, "distances_Å": {"W–O": 1.917}, "bond_order": 0.81, "relaxed_force_constant_N_per_m": 297, "ligand's_intrinsic_charge_e": -0.37}, {"ligand": "OiPr", "count": 3, "distances_Å": {"W–O": 1.878}, "bond_order": 0.91, "relaxed_force_constant_N_per_m": 358, "ligand's_intrinsic_charge_e": -0.3}], "angles_degrees": {"O–W–O": [83, 88, 92, 97, 169]}, "centre's_charge_e": {"intrinsic": 2.01, "Bader": 3.23}, "dipole_moment_D": 1.41, "highest_filled_level_eV": -7.34, "orbital_gap_eV": 6.05, "zero_point_energy_kJ_per_mol": 1550.6, "entropy_at_298_K_J_per_mol_K": 863, "strongest_harmonic_infrared_bands_[cm⁻¹,km/mol]": [[605, 560], [1021, 782], [1032, 335], [1155, 496], [1193, 452]], "atoms_Å": "W 0.000 0.000 0.000; C 0.200 -1.690 -3.321; C 0.942 -2.086 -2.060; C 1.152 -3.584 -1.968; O 0.220 -1.660 -0.931; H 0.092 -0.607 -3.375; H 0.739 -2.030 -4.208; H -0.795 -2.141 -3.326; H 1.920 -1.587 -2.064; H 1.739 -3.946 -2.814; H 1.675 -3.845 -1.047; H 0.188 -4.098 -1.971; C 3.016 2.161 -0.403; C 2.632 0.975 -1.266; C 3.061 1.157 -2.708; O 1.239 0.791 -1.230; H 2.724 1.987 0.632; H 2.515 3.062 -0.762; H 4.095 2.328 -0.437; H 3.118 0.079 -0.859; H 4.145 1.270 -2.779; H 2.762 0.299 -3.312; H 2.592 2.049 -3.128; C -2.401 -2.656 2.200; C -2.043 -2.161 0.814; C -3.261 -1.917 -0.054; O -1.310 -0.969 0.934; H -3.040 -1.930 2.707; H -1.503 -2.803 2.800; H -2.936 -3.606 2.139; H -1.394 -2.891 0.314; H -3.825 -2.842 -0.184; H -3.913 -1.173 0.408; H -2.960 -1.547 -1.034; C -0.523 1.261 3.529; C 0.376 1.833 2.450; C 0.463 3.344 2.502; O -0.109 1.449 1.189; H -0.571 0.175 3.446; H -0.141 1.523 4.517; H -1.535 1.658 3.429; H 1.377 1.397 2.558; H 0.877 3.670 3.458; H -0.529 3.785 2.386; H 1.102 3.720 1.702; C 1.638 -2.701 1.987; C 2.335 -1.601 1.209; C 3.632 -1.172 1.866; O 1.489 -0.483 1.105; H 0.728 -3.010 1.474; H 1.373 -2.342 2.984; H 2.291 -3.570 2.093; H 2.553 -1.976 0.201; H 3.435 -0.802 2.875; H 4.107 -0.372 1.297; H 4.328 -2.010 1.935; C -1.506 3.088 -1.583; C -1.341 1.708 -2.189; C -2.476 1.340 -3.121; O -1.270 0.754 -1.161; H -1.531 3.846 -2.368; H -2.436 3.144 -1.014; H -0.678 3.308 -0.908; H -0.387 1.673 -2.730; H -2.333 0.336 -3.523; H -3.428 1.365 -2.587; H -2.528 2.042 -3.955"}}, {"species": "WH(OiPr)5", "name": "hydridopentaisopropoxotungsten", "formula": "C15H36O5W", "spin": "singlet", "starts_relaxed": {"by the learned potential": 80, "by DFT, until clearly higher": 2}, "in_PBE0-D3(BJ)": {"bonds_to_the_centre": [{"ligand": "H", "count": 1, "distances_Å": {"W–H": 1.756}, "bond_order": 0.72, "relaxed_force_constant_N_per_m": 176, "ligand's_intrinsic_charge_e": -0.28}, {"ligand": "OiPr", "count": 1, "distances_Å": {"W–O": 1.925}, "bond_order": 0.84, "relaxed_force_constant_N_per_m": 267, "ligand's_intrinsic_charge_e": -0.36}, {"ligand": "OiPr", "count": 2, "distances_Å": {"W–O": 1.878}, "bond_order": 0.93, "relaxed_force_constant_N_per_m": 319, "ligand's_intrinsic_charge_e": -0.29}, {"ligand": "OiPr", "count": 2, "distances_Å": {"W–O": 1.89}, "bond_order": 0.89, "relaxed_force_constant_N_per_m": 331, "ligand's_intrinsic_charge_e": -0.32}], "angles_degrees": {"H–W–O": [78, 81, 87, 92, 159], "O–W–O": [83, 88, 90, 93, 96, 102, 108, 165, 167]}, "centre's_charge_e": {"intrinsic": 1.84, "Bader": 3.01}, "dipole_moment_D": 0.91, "highest_filled_level_eV": -7.1, "orbital_gap_eV": 5.85, "zero_point_energy_kJ_per_mol": 1315.5, "entropy_at_298_K_J_per_mol_K": 786, "strongest_harmonic_infrared_bands_[cm⁻¹,km/mol]": [[1018, 566], [1025, 463], [1154, 505], [1162, 265], [1193, 313]], "atoms_Å": "W 0.000 0.000 0.000; H -1.701 0.133 0.417; C -1.290 -0.139 3.574; C -1.084 -1.285 2.602; C -0.682 -2.563 3.310; O -0.082 -0.945 1.675; H -1.609 0.757 3.041; H -0.357 0.082 4.097; H -2.052 -0.393 4.313; H -2.023 -1.448 2.056; H 0.248 -2.412 3.861; H -0.525 -3.371 2.593; H -1.455 -2.873 4.016; C -0.913 3.756 -0.116; C -0.807 2.824 1.075; C -0.226 3.507 2.295; O 0.006 1.726 0.741; H -1.570 4.596 0.117; H 0.073 4.146 -0.376; H -1.312 3.227 -0.981; H -1.807 2.435 1.312; H 0.771 3.892 2.071; H -0.858 4.343 2.603; H -0.147 2.807 3.128; C 0.004 1.002 -4.033; C -0.864 0.407 -2.945; C -2.294 0.902 -2.997; O -0.297 0.738 -1.694; H 0.019 2.091 -3.956; H 1.028 0.636 -3.950; H -0.383 0.729 -5.017; H -0.859 -0.686 -3.021; H -2.762 0.609 -3.939; H -2.327 1.991 -2.921; H -2.870 0.479 -2.173; C 0.403 -3.785 -0.393; C -0.841 -2.934 -0.550; C -1.773 -3.447 -1.626; O -0.458 -1.614 -0.870; H 1.038 -3.381 0.396; H 0.971 -3.797 -1.325; H 0.135 -4.812 -0.136; H -1.376 -2.910 0.406; H -2.642 -2.794 -1.722; H -1.258 -3.481 -2.589; H -2.122 -4.454 -1.387; C 3.300 0.870 1.816; C 2.806 -0.447 1.252; C 3.922 -1.304 0.692; O 1.867 -0.200 0.230; H 3.995 0.694 2.639; H 3.815 1.445 1.043; H 2.463 1.463 2.185; H 2.274 -1.000 2.038; H 4.641 -1.552 1.475; H 3.523 -2.232 0.281; H 4.447 -0.772 -0.104"}}, {"species": "Me2CO", "name": "acetone", "formula": "C3H6O", "smiles": "CC(C)=O", "spin": "singlet"}], "run_times": ["search over shapes, conformers and spins, with the learned potential OrbMol-v2, 3 runs (10 to 67 atoms): 17 to 3,289 s each on 4 vCPUs (AMD EPYC, Intel Xeon).", "PBE0-D3(BJ) relaxations and vibrations, in the DFT code (67 atoms): 122 s on one H200.", "single points in four functionals, with PBE0's charges and bond orders, in the DFT code, 2 runs (67 atoms): 54 to 56 s each on one H200.", "PBE0-D3(BJ) relaxations and vibrations, in the DFT code (57 atoms): 1,670 s on 32 vCPUs (AMD EPYC).", "single points in four functionals, with PBE0's charges and bond orders, in the DFT code, 2 runs (57 atoms): 430 to 510 s each on 32 vCPUs (AMD EPYC).", "PBE0-D3(BJ) relaxations and vibrations, in the DFT code (10 atoms): 15 s on 4 vCPUs (AMD EPYC).", "single points in four functionals, with PBE0's charges and bond orders, in the DFT code, 2 runs (10 atoms): 29 to 32 s each on 4 vCPUs (AMD EPYC).", "PBE0 single points without and with spin–orbit coupling, in the DFT code, 2 runs (67 atoms): 60 to 73 s each on 32 vCPUs (AMD EPYC).", "PBE0 single points without and with spin–orbit coupling, in the DFT code (57 atoms): 64 s on 16 vCPUs (AMD EPYC).", "PBE0 single points without and with spin–orbit coupling, in the DFT code (10 atoms): 5 s on 4 vCPUs (AMD EPYC).", "search for the saddle point, with the learned potential OrbMol-v2 (67 atoms): 4,285 s on 4 vCPUs (AMD EPYC).", "PBE0-D3(BJ) saddle search and vibrations, in the DFT code (67 atoms): 61 s on one H200.", "ωB97M-V relaxation and vibrations, in the DFT code, 2 runs (57 to 67 atoms): 2,406 to 3,142 s each on 32 vCPUs (Intel Xeon).", "single points in four functionals, with PBE0's charges and bond orders, in the DFT code (67 atoms): 51 s on one H100.", "ωB97M-V relaxation and vibrations, in the DFT code (10 atoms): 89 s on 4 vCPUs (AMD EPYC)."]}